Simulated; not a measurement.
{"formula": "HfPd3In2", "space_group": "Cmmm", "property": "Bader charges", "method": {"name": "r²SCAN, with Bader's analysis of the density", "program": "our DFT code", "known_error": "In our tests on over 100 crystals, our DFT code's and VASP's mean charges of an element differed by 0.01 e in the median, and by about 0.3 e at most, in perchlorates, where our DFT code's match a calculation with all the electrons."}, "notes": ["Sites are numbered by element in the order of the structure's list, and are given only where an element's atoms differ by 0.05 e or more.", "A Bader charge is not an oxidation state: in a salt it's usually smaller, and in an alloy it also counts how the atoms share the space.", "Our own script averages the atoms' charges, and gives any maximum of the density on a bond between two like atoms of a non-metal or metalloid to those atoms.", "Electrons between the atoms, as in an electride, count as an atom's unless the density has a maximum there.", "The values leave out spin–orbit coupling."], "structure": {"cell": {"a": 4.684, "b": 14.029, "c": 6.498}, "sites": [["Hf", "4i", 0, 0.1609, 0], ["Pd", "4k", 0, 0, 0.2556], ["Pd", "8n", 0, 0.3257, 0.2292], ["In", "2b", 0.5, 0, 0], ["In", "2c", 0.5, 0, 0.5], ["In", "4j", 0, 0.1694, 0.5]], "relaxed_in": "r²SCAN", "starting_structure": "a calculated one from the Alexandria database"}, "values": {"mean_charges_e": {"Hf": 1.79, "Pd": -0.89, "In": 0.44}, "charges_of_unlike_sites_e": {"Pd1": -0.85, "Pd2": -0.91, "In1": 0.41, "In2": 0.54, "In3": 0.41}, "mean_basin_volumes_Å3": {"Hf": 13.0, "Pd": 19.5, "In": 17.6}}, "ground_state": {"method": "r²SCAN", "program": "our DFT code", "energy_above_hull_meV_per_atom": 32, "magnetic_order": "none"}, "run_times": {"this_property": ["Our DFT code, r²SCAN single point with Bader charges (12 atoms, 432 k-points): 17 s on 16 vCPUs (AMD EPYC)."]}}